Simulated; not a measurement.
{"material": "amorphous Ti₇₃Hf₂₇ oxide", "family": "amorphous high-κ oxides", "design": {"base": "Ti", "second": "Hf", "second_percent": 27, "third": null, "third_percent": 0, "fourth": null, "fourth_percent": 0, "nitrogen": 0}, "nominal_atomic_percent": {"Hf": 9.0, "O": 66.67, "Ti": 24.33}, "method": "One cell of this glass, which learned potentials quenched from the melt and DFT then relaxed. One cell's values scatter about the glass's. Springs kept the hot anions from pairing. So fast a quench leaves more disorder than a real glass has, and the composition may really crystallise or unmix. VASP then calculated the cells in r²SCAN+rVV10 at one k-point, without spin. A cell counts as relaxed if no force is over 0.15 eV/Å. A learned potential proposes how the ions follow a strain or a field, and directions in which it slides are pinned. That can leave one cell's modulus a fifth too high. The moduli are Voigt's averages, an upper bound. Neighbours are counted within 1.32 times the cation's usual distance to its three nearest anions, and their means are over the cations. The mean bond length averages each kind of bond's median. The formation energy is from the elements' crystals and molecules, whose runs had their own cutoff and k-meshes, with no correction. The electrons' responses are plain r²SCAN's. The spectrum is of independent electrons on a finer mesh, with the empty bands raised by HSE06's shift. Tauc's line is fitted where α is 30,000 to 200,000 per cm, and no gap is given where it ends well below the cells' lowest transitions. The index is at 633 nm, from ε∞ in a finite field, with that spectrum's dispersion.", "check_against_measurements": {"summary": "Against measurements on dense films and bulk glasses of oxides and oxynitrides, this method's mean error, and its root-mean-square error in a change, were: density 1% low and 5% (45 cases); Young's modulus 18% low and 21% (29 cases); index 1% high and 3% (34 cases); dielectric constant κ 3% low and 37% (76 cases); Tauc gap 13% low and 23% (31 cases, and 1 with no value). Over amorphous materials of all sorts, they were 1% high and 2% for 50 bond lengths, and 1% high and 13% for 53 coordination numbers. No formation energy or thermal conductivity was compared.", "properties": {"density": {"bar": "met", "least_change_taken_as_resolved": "12%"}, "Young's modulus": {"bar": "missed, with an error in a change of 21% (23% among films), against a bar of 11% and 64% for predicting no change", "least_change_taken_as_resolved": "26%"}, "refractive index": {"bar": "missed, with an error in a change of 4.1% among films, against a bar of 3.5% and 19% for predicting no change", "least_change_taken_as_resolved": "7%"}, "dielectric constant κ": {"bar": "missed, with an error in a change of 37% (45% among films), against a bar of 15% and 90% for predicting no change", "least_change_taken_as_resolved": "57%"}, "Tauc gap": {"bar": "missed, with an error in a change of 23%, against a bar of 9% and 39% for predicting no change", "least_change_taken_as_resolved": "26%"}, "mean bond length": {"bar": "missed, with an error in a change of 2.7% among films, against a bar of 2% and 22% for predicting no change", "least_change_taken_as_resolved": "4%"}, "mean coordination number": {"bar": "missed, with an error in a change of 13% (15% among films), against a bar of 10% and 69% for predicting no change", "least_change_taken_as_resolved": "17%"}}}, "atoms_in_the_cell": {"Hf": 9, "O": 66, "Ti": 24}, "density_g_per_cm3": 5.296, "youngs_modulus_gpa": 124.238, "mean_coordination": 5.879, "mean_bond_length_angstrom": 1.997, "formation_energy_ev_per_atom": -3.411, "static_dielectric_constant": 20.847, "refractive_index": 2.267, "tauc_gap_ev": 4.184, "bulk_modulus_gpa": 79.973, "shear_modulus_gpa": 50.052, "electronic_dielectric_constant": 4.878, "hse06_gap_between_levels_at_gamma_ev": 4.245, "failures": [], "structure_from_the_learned_potential": {"cubic_cell_side_angstrom": 10.62, "positions_angstrom": {"Hf": [[2.054, 5.669, 6.538], [5.821, 6.333, 9.839], [4.574, 9.338, 0.068], [3.808, 9.981, 5.568], [0.967, 9.585, 0.69], [9.32, 1.006, 9.399], [0.669, 0.947, 3.378], [3.582, 3.023, 5.04], [5.795, 8.417, 2.83]], "O": [[2.958, 9.536, 1.18], [1.78, 6.993, 4.897], [3.986, 8.061, 6.612], [4.723, 1.481, 3.82], [8.713, 4.92, 4.167], [9.099, 6.631, 2.108], [3.842, 4.759, 6.312], [5.101, 10.155, 2.002], [5.917, 10.516, 9.824], [5.508, 7.698, 0.886], [4.448, 7.866, 9.309], [0.932, 4.726, 8.066], [1.697, 0.778, 1.605], [5.438, 8.922, 4.788], [10.481, 5.538, 10.547], [9.65, 3.528, 6.21], [0.539, 0.356, 5.272], [3.979, 4.317, 3.408], [2.751, 10.292, 3.829], [7.389, 1.629, 8.259], [2.782, 6.238, 8.488], [6.482, 2.453, 0.243], [6.844, 8.856, 7.217], [10.041, 8.342, 4.304], [10.279, 10.189, 2.305], [7.496, 5.681, 0.452], [3.325, 1.354, 6.093], [10.173, 2.538, 3.647], [6.764, 3.598, 2.825], [1.045, 4.94, 3.278], [3.79, 2.595, 1.184], [7.572, 1.511, 5.395], [1.541, 3.707, 5.732], [7.352, 1.17, 2.802], [5.505, 4.359, 8.856], [9.758, 1.335, 7.344], [6.529, 6.03, 5.569], [7.522, 4.203, 7.052], [3.876, 7.222, 3.063], [4.066, 2.17, 9.054], [8.664, 7.189, 6.46], [1.544, 1.648, 7.837], [8.319, 9.953, 8.862], [4.968, 0.058, 7.201], [4.993, 4.962, 0.592], [9.229, 1.781, 0.597], [9.847, 7.155, 8.888], [9.623, 8.493, 0.57], [5.715, 6.453, 7.749], [6.311, 6.297, 2.894], [0.313, 10.581, 9.647], [1.022, 7.903, 2.151], [2.737, 5.51, 1.601], [10.055, 9.175, 7.023], [10.451, 5.752, 5.776], [5.597, 3.239, 5.555], [1.622, 8.028, 9.892], [2.271, 9.79, 6.981], [8.952, 3.946, 1.629], [3.23, 10.055, 9.202], [1.162, 3.297, 0.836], [7.698, 8.842, 2.822], [7.533, 7.457, 9.435], [2.302, 2.345, 3.45], [9.952, 3.047, 9.116], [1.224, 7.423, 7.336]], "Ti": [[6.538, 10.569, 8.208], [7.726, 2.388, 1.596], [8.981, 6.853, 0.035], [5.826, 7.639, 6.292], [3.333, 0.928, 8.059], [0.975, 6.463, 9.195], [0.548, 0.031, 6.963], [8.44, 5.412, 5.91], [8.569, 8.297, 8.058], [2.509, 3.655, 2.03], [4.963, 3.198, 10.368], [6.382, 2.197, 4.053], [9.421, 8.502, 2.57], [3.451, 0.525, 2.37], [2.904, 8.262, 8.278], [10.543, 7.643, 5.825], [5.646, 4.703, 6.987], [10.564, 4.11, 4.421], [7.835, 5.339, 2.373], [10.182, 3.677, 0.27], [0.423, 3.096, 7.472], [8.191, 2.371, 6.756], [1.975, 6.73, 3.02], [4.583, 5.641, 2.329]]}}, "structure_relaxed_by_dft": {"cubic_cell_side_angstrom": 10.612, "positions_angstrom": {"Hf": [[2.048, 5.664, 6.536], [5.822, 6.33, 9.833], [4.568, 9.319, 0.058], [3.796, 9.967, 5.564], [0.974, 9.575, 0.668], [9.304, 1.008, 9.393], [0.695, 0.934, 3.379], [3.57, 3.026, 5.04], [5.791, 8.419, 2.825]], "O": [[2.958, 9.505, 1.186], [1.78, 7.003, 4.897], [3.985, 8.048, 6.612], [4.707, 1.501, 3.806], [8.721, 4.918, 4.162], [9.094, 6.628, 2.1], [3.835, 4.754, 6.316], [5.102, 10.149, 1.987], [5.914, 10.5, 9.814], [5.501, 7.689, 0.884], [4.433, 7.839, 9.299], [0.92, 4.725, 8.06], [1.717, 0.782, 1.581], [5.42, 8.911, 4.779], [10.461, 5.529, 10.541], [9.635, 3.528, 6.201], [0.534, 0.35, 5.274], [3.964, 4.328, 3.418], [2.73, 10.316, 3.827], [7.381, 1.629, 8.268], [2.773, 6.224, 8.477], [6.48, 2.462, 0.251], [6.852, 8.851, 7.196], [10.029, 8.321, 4.299], [10.3, 10.175, 2.303], [7.493, 5.668, 0.454], [3.334, 1.352, 6.09], [10.179, 2.527, 3.645], [6.753, 3.601, 2.836], [1.063, 4.94, 3.279], [3.785, 2.615, 1.178], [7.547, 1.504, 5.409], [1.539, 3.695, 5.73], [7.343, 1.169, 2.816], [5.505, 4.359, 8.852], [9.747, 1.34, 7.342], [6.517, 6.018, 5.559], [7.518, 4.207, 7.055], [3.872, 7.224, 3.062], [4.067, 2.16, 9.05], [8.67, 7.165, 6.463], [1.546, 1.651, 7.829], [8.309, 9.946, 8.852], [4.954, 0.034, 7.198], [4.988, 4.963, 0.592], [9.218, 1.776, 0.605], [9.84, 7.152, 8.88], [9.627, 8.494, 0.564], [5.736, 6.454, 7.748], [6.305, 6.308, 2.888], [0.309, 10.567, 9.621], [1.018, 7.891, 2.144], [2.738, 5.515, 1.595], [10.038, 9.163, 7.012], [10.466, 5.735, 5.775], [5.594, 3.245, 5.558], [1.626, 8.013, 9.89], [2.261, 9.781, 6.967], [8.94, 3.94, 1.64], [3.215, 10.035, 9.195], [1.142, 3.293, 0.856], [7.697, 8.844, 2.81], [7.532, 7.458, 9.435], [2.298, 2.358, 3.45], [9.949, 3.038, 9.112], [1.23, 7.417, 7.334]], "Ti": [[6.528, 10.559, 8.195], [7.72, 2.385, 1.602], [8.973, 6.851, 0.031], [5.824, 7.629, 6.276], [3.323, 0.924, 8.052], [0.971, 6.45, 9.186], [0.534, 0.032, 6.966], [8.467, 5.389, 5.908], [8.561, 8.294, 8.045], [2.499, 3.66, 2.033], [4.959, 3.207, 10.353], [6.368, 2.197, 4.052], [9.42, 8.498, 2.559], [3.449, 0.516, 2.346], [2.895, 8.251, 8.269], [10.542, 7.638, 5.82], [5.642, 4.717, 6.973], [10.572, 4.099, 4.414], [7.826, 5.34, 2.368], [10.159, 3.676, 0.27], [0.418, 3.093, 7.46], [8.162, 2.378, 6.762], [1.979, 6.727, 3.021], [4.578, 5.639, 2.328]]}}, "run_times": ["melt and quench on the learned potential PET-MAD-S 1.6 (with VASP's single points, to correct its pressure), 6 runs (99 to 102 atoms): 4,792 to 8,827 s each on 4 vCPUs (AMD EPYC, Intel Xeon).", "r²SCAN+rVV10 relaxation in VASP, 6 runs (99 to 102 atoms): 364 to 2,160 s each on 16 vCPUs (AMD EPYC, Intel Xeon).", "r²SCAN response to a field in VASP, 4 runs (99 to 102 atoms): 1,251 to 1,629 s each on 16 vCPUs (AMD EPYC).", "r²SCAN+rVV10 force constants in VASP, 4 runs (99 to 102 atoms): 734 to 1,668 s each on 16 vCPUs (AMD EPYC, Intel Xeon).", "r²SCAN+rVV10 elastic constants in VASP, 6 runs (99 to 102 atoms): 917 to 2,945 s each on 16 vCPUs (AMD EPYC, Intel Xeon).", "HSE06 levels in VASP, 4 runs (99 to 102 atoms): 288 to 509 s each on 16 vCPUs (AMD EPYC, Intel Xeon).", "r²SCAN optical spectrum in VASP, 4 runs (99 to 102 atoms): 940 to 1,114 s each on 16 vCPUs (AMD EPYC, Intel Xeon)."]}